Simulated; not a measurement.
{"formula": "CaYCuTe2Se", "space_group": "Cmcm", "property": "effective masses", "method": {"name": "r²SCAN+rVV10 without spin–orbit coupling or phonons, as the bare bands' conductivity masses, averaged over each edge's carriers at 300 K", "program": "The DFT code and BoltzTraP2 26.3.1", "known_error": "In our tests against HSE06 with spin–orbit coupling, r²SCAN's mean masses were 8% off for the electrons of 12 semiconductors and 13% off for the holes of nine, which were mostly too light."}, "notes": ["A carrier's mass is the harmonic mean over directions.", "The distance to the next band is the least at one k-point, among the states within 0.1 eV of the edge.", "Spin–orbit coupling on its heavy atoms can change the masses markedly.", "Coordinates of k are in the reciprocal axes of the conventional cell.", "The remaining notes are on the crystal's structure and ground state.", "r²SCAN+rVV10 puts Cu's and Ag's filled d levels too high, so such a compound's gap is typically 0.6 to 1.1 eV too narrow, and can close.", "With spin–orbit coupling a gap in r²SCAN+rVV10 is usually too narrow, so it needn't be nearer the real one than the gap without."], "values": {"electron_mass_mₑ": 0.59, "electron_masses_by_direction_mₑ": {"along a": 0.34, "along b": 0.9, "along c": 0.97}, "electron_density_of_states_mass_mₑ": 0.68, "effective_density_of_conduction_states_at_300_K_per_cm3": 1.4e+19, "conduction_bottom_at": "zone-boundary point k = (0, 1, 0)", "distance_to_the_next_conduction_band_eV": 0.33, "hole_mass_mₑ": 0.56, "hole_masses_by_direction_mₑ": {"along c": 0.36, "along b": 0.78, "along a": 0.8}, "hole_density_of_states_mass_mₑ": 0.57, "effective_density_of_valence_states_at_300_K_per_cm3": 1.1e+19, "valence_top_at": "Γ", "distance_to_the_next_valence_band_eV": 0.04}, "structure": {"cell": {"a": 4.175, "b": 13.958, "c": 10.667}, "sites": [["Ca", "4c", 0, 0.2668, 0.25], ["Y", "4a", 0, 0, 0], ["Cu", "4c", 0, 0.5219, 0.25], ["Te", "8f", 0, 0.3513, 0.5694], ["Se", "4c", 0, 0.9219, 0.25]], "relaxed_in": "r²SCAN+rVV10", "starting_structure": "a calculated one from the Open Quantum Materials Database"}, "ground_state": {"method": "r²SCAN+rVV10", "program": "dft", "energy_above_hull_meV_per_atom": 36, "magnetic_order": "none"}, "run_times": {"this_property": ["r²SCAN+rVV10 single point with band energies, 6 runs (12 atoms, 96 k-points): from 12 s (bands at 42 k-points) to 24 s (bands at 243 k-points) on 16 vCPUs (AMD EPYC), summing to 2.0 min.", "BoltzTraP2, band interpolation and Boltzmann transport (12 atoms, 6 bands, 530 irreducible k-points): 15 s on 4 vCPUs (AMD EPYC).", "Together these used 33 vCPU-minutes."]}}